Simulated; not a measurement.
{"material": "amorphous SiO₂/largely crystalline HfO₂ with an oxide layer of 75% Ba and 25% Y", "family": "dipole layers between amorphous silica and largely crystalline hafnia", "design": {"dopant": "Ba", "codopant": "Y", "share": 25}, "added_cations_1e14_per_cm2": {"Ba": 5.44, "Y": 1.81}, "method": "Learned potentials made this structure. NEP89 quenched the two films, and PET-MAD relaxed them, and then, with every mass set to 25 u, melted the middle of the stack at 5000 K, held it at 3200 K for 4.5 ps, cooled it to 1400 K in 9 ps and then to 100 K, and relaxed it. r²SCAN at 500 eV (PAW, Γ point, dipole correction) then relaxed it for up to 12 steps, towards 0.12 eV/Å. Atoms tagged 0 stayed where the potentials put them, and those tagged 2 moved as one body. The undoped stacks' and crystalline oxides' values were calculated beforehand in the DFT code, with the same PAW files. A threshold shift is the vacuum step of a blank, which is the same stack with a layer of HfO₂, less this stack's.", "check_against_measurements": "This method missed its check: for six elements, differences between mean shifts were 0.32 V off, where 0.25 was allowed and predicting no change gives 0.44. That supports a large change's direction, and not its size. The other quantities are unchecked. No measured shift was compared for Ba. Measured with Y alone, in other stacks: −0.14 V for 0.1 nm of its oxide, and −0.22 V for 0.7 nm (Zheng et al., IEEE Transactions on Electron Devices, 2022).", "limits": "There is no silicon channel, gate metal or fixed charge, and the layer was put at the interface by hand. The potentials have no explicit long-range electrostatics. PET-MAD's energies favour large dipoles more than r²SCAN's do, so it probably exaggerates differences between layers. The slab's free faces can set its gap. The melt's height is fixed by an assumed volume for each oxide, which the added thickness mostly repeats.", "note": "This is one small glass. Its step scatters from glass to glass by 0.6 to 1.2 V, depending on the layer, so only the mean of many is a prediction. A state's shares are as the DFT code divides it among the atoms, and another division would give other shares.", "zero_of_the_shifts": "The blank only adds HfO₂ to HfO₂, which should shift nothing, yet its vacuum step lies 0.26 ± 0.05 V from that of the stack with no layer, for an unknown cause. So the zero of these shifts is unsure by about that much, and those from the blank were mostly more negative than the measured ones.", "threshold_shift_of_all_cells_V": {"mean": -1.22, "standard_error": 0.086, "cells": 128, "mean_from_the_stack_with_no_layer": -0.955}, "r2SCAN": {"vacuum_step_hafnia_less_silica_eV": -0.088, "slab_gap_eV": 4.03, "highest_filled_state_shares": {"O": 0.93, "Si": 0.01, "Hf": 0.01, "Ba": 0.03, "Y": 0.02}, "lowest_empty_state_shares": {"O": 0.6, "Si": 0.09, "Hf": 0.07, "Ba": 0.18, "Y": 0.05}, "threshold_shift_V": -1.202, "largest_force_left_eV_per_angstrom": 0.226, "dopants": {"Ba": {"effective_coordination_number": 5.49, "oxygen_bond_angstrom": 2.73, "share_of_its_oxygens_on_Si": 0.61, "share_of_its_oxygens_on_Hf": 0.45}, "Y": {"effective_coordination_number": 4.96, "oxygen_bond_angstrom": 2.26, "share_of_its_oxygens_on_Si": 0.36, "share_of_its_oxygens_on_Hf": 0.55}}, "Si_O_Si_bridges": 43, "oxygens_on_one_Si": 11, "O_O_bonds": 0}, "structure_from_the_learned_potentials": {"cell_angstrom": [10.5, 10.5, 30.0], "elements": "O O O Si O Si Si Si Si O O O Si O O Si O O Si O Si O O Si O Si O Si O Si O O O O O Si O O Si O Si O O O O O O Si O O O O O O O Si O Si Si Si Si O Si O O O O O Si O O O O Hf O Hf Hf O O O O O O O O O Hf Hf O O O Hf O Hf O O O O Hf O Hf O O O Hf O Hf Hf O O O O Hf Hf Hf O Hf Hf O Hf O O O Hf Hf Hf O O O Hf O Hf O O O O O O O O Hf O O O O Ba O Ba O Ba O O Y O O O Ba Ba Y Ba O", "tags": "10100111100101111100001100001000111111010101001000010001111010110101010022122122122221112121112222212211211121221221111211112212122111212111122211111111111111111", "positions_angstrom": [[1.763, 7.945, 13.301], [8.64, 5.703, 7.768], [2.1, 9.756, 9.251], [5.654, 4.928, 6.958], [6.681, 10.021, 9.068], [5.921, 0.873, 9.28], [9.295, 4.206, 11.285], [0.911, 8.605, 12.115], [1.524, 4.766, 9.562], [6.353, 4.644, 8.405], [8.553, 8.902, 7.65], [0.204, 4.228, 10.435], [1.719, 0.686, 8.749], [8.016, 10.302, 12.327], [7.221, 2.935, 18.392], [4.868, 10.321, 16.7], [4.41, 0.612, 9.754], [0.823, 10.221, 12.013], [2.967, 1.622, 6.18], [2.766, 3.223, 5.869], [8.082, 9.222, 9.147], [2.188, 3.916, 8.238], [7.772, 7.98, 10.174], [1.639, 1.094, 11.744], [8.873, 7.211, 5.621], [7.969, 4.474, 8.615], [9.904, 9.843, 5.609], [2.728, 4.519, 6.823], [9.046, 5.668, 12.023], [0.227, 0.651, 6.15], [0.451, 7.987, 6.99], [4.494, 1.259, 5.687], [6.226, 1.653, 13.168], [1.428, 7.824, 10.728], [7.473, 7.921, 12.581], [2.529, 8.293, 9.64], [1.523, 1.535, 10.139], [9.133, 9.87, 10.187], [8.563, 2.838, 6.227], [1.317, 2.218, 12.813], [8.208, 5.837, 6.197], [6.616, 1.583, 10.608], [2.876, 1.287, 7.774], [3.318, 10.45, 16.108], [8.455, 3.114, 7.841], [5.592, 3.574, 6.093], [9.83, 8.268, 12.259], [9.53, 8.482, 6.436], [0.432, 0.506, 7.766], [6.58, 5.996, 6.15], [1.726, 0.815, 5.488], [2.698, 4.999, 10.633], [4.114, 5.325, 7.084], [0.811, 6.047, 8.777], [7.326, 1.817, 5.812], [8.476, 8.834, 11.499], [3.176, 0.487, 11.961], [6.499, 1.476, 14.807], [4.158, 10.158, 11.016], [1.43, 6.865, 7.525], [6.707, 0.658, 12.004], [1.761, 5.754, 6.374], [7.714, 6.303, 12.795], [8.083, 4.219, 10.177], [8.563, 4.352, 5.541], [9.612, 4.1, 15.434], [5.712, 1.647, 7.925], [3.868, 8.601, 10.566], [5.797, 2.002, 6.354], [5.878, 0.009, 15.351], [2.737, 7.598, 8.155], [9.898, 2.016, 5.846], [8.248, 3.037, 22.699], [9.722, 10.036, 24.083], [4.511, 3.24, 19.304], [9.723, 3.036, 24.083], [1.884, 8.286, 22.98], [4.124, 7.124, 15.392], [0.517, 4.784, 24.451], [2.997, 6.536, 22.696], [1.317, 10.374, 18.388], [5.718, 6.538, 22.502], [8.576, 1.288, 24.512], [3.325, 4.786, 24.51], [8.246, 6.539, 22.7], [5.057, 1.123, 17.684], [5.448, 3.207, 17.399], [8.211, 8.343, 18.846], [0.517, 8.287, 24.454], [9.412, 2.566, 19.573], [5.717, 10.036, 22.502], [3.203, 4.676, 19.052], [6.98, 4.81, 20.874], [0.733, 6.514, 20.203], [0.471, 3.036, 22.495], [5.766, 1.286, 24.459], [3.0, 3.036, 22.695], [8.577, 8.288, 24.512], [4.471, 3.035, 24.086], [6.309, 5.6, 12.438], [7.135, 1.288, 22.987], [3.324, 1.287, 24.509], [1.967, 4.762, 20.832], [9.487, 4.993, 17.81], [7.136, 4.787, 22.986], [1.53, 1.27, 20.807], [6.027, 6.523, 20.449], [0.64, 9.916, 20.221], [0.468, 10.035, 22.496], [7.317, 6.365, 18.901], [0.469, 6.537, 22.497], [8.578, 4.789, 24.511], [0.706, 4.382, 16.849], [7.133, 8.288, 22.989], [1.886, 4.785, 22.98], [1.226, 2.629, 15.956], [8.339, 5.573, 16.184], [7.972, 1.113, 19.228], [1.281, 5.686, 15.589], [4.468, 10.036, 24.086], [10.079, 7.923, 19.388], [3.969, 4.655, 17.196], [8.081, 6.31, 14.372], [8.284, 4.432, 19.35], [1.885, 1.287, 22.98], [9.722, 6.537, 24.083], [4.405, 6.348, 19.341], [5.766, 4.786, 24.456], [5.06, 8.909, 17.442], [4.469, 6.535, 24.086], [5.721, 3.036, 22.502], [1.614, 0.813, 16.653], [1.711, 8.261, 20.834], [9.926, 4.928, 20.442], [3.324, 8.286, 24.508], [6.576, 4.953, 16.718], [0.517, 1.287, 24.451], [8.423, 7.5, 16.914], [1.594, 6.013, 18.454], [9.253, 10.248, 20.005], [0.639, 3.109, 20.367], [2.996, 10.037, 22.696], [8.245, 10.037, 22.699], [5.765, 8.286, 24.461], [9.234, 3.108, 12.413], [8.493, 9.251, 15.062], [7.014, 8.243, 20.645], [1.162, 5.315, 13.123], [5.539, 10.004, 11.851], [1.914, 7.942, 16.227], [1.585, 3.334, 18.585], [7.69, 10.054, 17.977], [10.035, 2.206, 14.311], [0.312, 0.074, 15.474], [5.688, 2.65, 15.489], [8.091, 1.367, 14.966], [4.463, 0.882, 20.343], [4.695, 7.691, 13.179], [5.154, 6.669, 17.092], [5.092, 3.94, 11.145], [6.927, 1.199, 20.803]]}, "structure_after_r2SCAN": {"cell_angstrom": [10.5, 10.5, 30.0], "elements": "O O O Si O Si Si Si Si O O O Si O O Si O O Si O Si O O Si O Si O Si O Si O O O O O Si O O Si O Si O O O O O O Si O O O O O O O Si O Si Si Si Si O Si O O O O O Si O O O O Hf O Hf Hf O O O O O O O O O Hf Hf O O O Hf O Hf O O O O Hf O Hf O O O Hf O Hf Hf O O O O Hf Hf Hf O Hf Hf O Hf O O O Hf Hf Hf O O O Hf O Hf O O O O O O O O Hf O O O O Ba O Ba O Ba O O Y O O O Ba Ba Y Ba O", "tags": "10100111100101111100001100001000111111010101001000010001111010110101010022122122122221112121112222212211211121221221111211112212122111212111122211111111111111111", "positions_angstrom": [[1.806, 8.029, 13.339], [8.64, 5.703, 7.768], [2.131, 9.76, 9.232], [5.654, 4.928, 6.958], [6.681, 10.021, 9.068], [5.973, 0.899, 9.278], [9.338, 4.11, 11.299], [0.974, 8.623, 12.115], [1.542, 4.771, 9.564], [6.353, 4.644, 8.405], [8.553, 8.902, 7.65], [0.248, 4.225, 10.444], [1.719, 0.686, 8.749], [8.099, 10.2, 12.293], [7.74, 2.512, 18.178], [5.129, 10.14, 16.49], [4.464, 0.734, 9.808], [0.796, 10.242, 12.027], [2.967, 1.622, 6.18], [2.766, 3.223, 5.869], [8.082, 9.222, 9.147], [2.188, 3.916, 8.238], [7.757, 7.969, 10.159], [1.689, 1.063, 11.724], [8.873, 7.211, 5.621], [7.969, 4.474, 8.615], [9.904, 9.843, 5.609], [2.728, 4.519, 6.823], [9.094, 5.516, 12.152], [0.227, 0.651, 6.15], [0.451, 7.987, 6.99], [4.494, 1.259, 5.687], [6.426, 1.654, 13.066], [1.584, 7.846, 10.768], [7.595, 7.812, 12.592], [2.609, 8.314, 9.621], [1.546, 1.524, 10.133], [9.183, 9.815, 10.152], [8.563, 2.838, 6.227], [1.477, 2.239, 12.752], [8.208, 5.837, 6.197], [6.774, 1.582, 10.538], [2.876, 1.287, 7.774], [3.58, 10.514, 16.029], [8.455, 3.114, 7.841], [5.592, 3.574, 6.093], [9.926, 8.17, 12.159], [9.53, 8.482, 6.436], [0.432, 0.506, 7.766], [6.58, 5.996, 6.15], [1.726, 0.815, 5.488], [2.746, 5.014, 10.6], [4.114, 5.325, 7.084], [0.811, 6.047, 8.777], [7.326, 1.817, 5.812], [8.542, 8.745, 11.477], [3.182, 0.354, 11.94], [6.699, 1.35, 14.667], [4.246, 10.169, 10.984], [1.43, 6.865, 7.525], [6.865, 0.638, 11.919], [1.761, 5.754, 6.374], [7.754, 6.194, 12.861], [8.133, 4.241, 10.173], [8.563, 4.352, 5.541], [9.945, 4.151, 15.063], [5.712, 1.647, 7.925], [4.012, 8.636, 10.432], [5.797, 2.002, 6.354], [6.095, -0.16, 15.108], [2.737, 7.598, 8.155], [9.898, 2.016, 5.846], [8.778, 2.558, 22.498], [10.252, 9.557, 23.883], [5.036, 2.912, 19.179], [10.253, 2.557, 23.883], [2.414, 7.807, 22.78], [4.246, 6.698, 15.073], [1.047, 4.305, 24.25], [3.527, 6.057, 22.495], [1.799, 10.021, 18.256], [6.248, 6.059, 22.301], [9.106, 0.808, 24.311], [3.855, 4.307, 24.309], [8.776, 6.06, 22.499], [5.57, 0.784, 17.574], [5.928, 2.906, 17.294], [8.769, 7.975, 18.735], [1.047, 7.808, 24.253], [9.93, 2.079, 19.382], [6.247, 9.557, 22.302], [3.717, 4.311, 18.912], [7.495, 4.343, 20.667], [1.227, 6.062, 20.104], [1.001, 2.556, 22.295], [6.295, 0.807, 24.258], [3.529, 2.557, 22.494], [9.107, 7.809, 24.312], [5.001, 2.556, 23.885], [6.365, 5.524, 12.4], [7.664, 0.808, 22.787], [3.854, 0.808, 24.308], [2.483, 4.274, 20.636], [9.93, 4.511, 17.588], [7.666, 4.308, 22.785], [2.042, 0.802, 20.632], [6.585, 6.066, 20.225], [1.147, 9.439, 20.029], [0.998, 9.556, 22.296], [7.974, 5.958, 18.759], [0.999, 6.058, 22.296], [9.108, 4.31, 24.31], [1.226, 4.314, 16.706], [7.662, 7.809, 22.788], [2.416, 4.306, 22.78], [1.58, 2.625, 15.723], [8.73, 5.386, 16.104], [8.44, 0.684, 18.988], [1.52, 5.744, 15.521], [4.998, 9.557, 23.886], [10.622, 7.478, 19.304], [4.308, 4.274, 17.023], [7.95, 6.224, 14.471], [8.819, 3.967, 19.175], [2.415, 0.808, 22.779], [10.252, 6.058, 23.882], [4.942, 5.949, 19.121], [6.296, 4.306, 24.255], [5.195, 8.608, 16.984], [4.999, 6.056, 23.885], [6.25, 2.556, 22.301], [1.942, 0.909, 16.739], [2.27, 7.797, 20.643], [10.454, 4.44, 20.262], [3.854, 7.807, 24.307], [6.965, 4.671, 16.682], [1.046, 0.808, 24.25], [9.155, 7.247, 16.809], [2.059, 5.544, 18.323], [9.738, 9.762, 19.702], [1.154, 2.617, 20.168], [3.526, 9.558, 22.495], [8.775, 9.558, 22.498], [6.294, 7.807, 24.26], [9.294, 2.902, 12.298], [8.704, 9.168, 15.13], [7.53, 7.794, 20.487], [1.291, 5.311, 13.1], [5.639, 10.035, 11.79], [2.19, 8.038, 16.074], [2.094, 2.746, 18.343], [8.036, 9.592, 17.798], [10.267, 2.134, 14.264], [0.508, 0.187, 15.665], [5.806, 2.447, 15.378], [8.28, 1.291, 14.916], [4.976, 0.525, 20.22], [4.836, 7.648, 13.023], [5.358, 6.309, 16.719], [5.138, 3.91, 11.078], [7.465, 0.753, 20.591]]}, "run_times": ["melt and quench of 2 cells with the learned potential PET-MAD, 64 runs (161 atoms): 1,936 to 6,638 s each on 4 vCPUs (AMD EPYC, Intel Xeon).", "r²SCAN relaxation, 128 runs (161 atoms): 107 to 960 s each on 16 vCPUs (AMD EPYC, Intel Xeon).", "HSE06 single point, 4 runs (161 atoms): 423 to 945 s each on 16 vCPUs (AMD EPYC, Intel Xeon)."]}